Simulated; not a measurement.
{"formula": "V0.25Cr0.75B2", "space_group": "P6/mmm", "property": "random alloy", "of": {"alloy": "V1-xCrxB2", "x": 0.75}, "method": {"name": "r²SCAN on a special quasirandom cell of 60 atoms, at 0 K and without the entropy of mixing", "program": "The DFT code, and icet 4.0 for the arrangement", "known_error": "We have no test on such alloys, and in our tests on eight alloys of two metals, the mixing energy missed the measured or fitted one by 17 meV per atom on average, and by 48 in Cu–Au."}, "notes": ["In our tests on metals, r²SCAN made strong magnets' moments 14% too large on average, and gave moments to many that have no magnetic order, which can also shift a mixing energy.", "The distances are means over each shared site's 12 nearest atoms.", "The formation energy is relative to antiferromagnetic bcc Cr, bcc V and α-rhombohedral B.", "Our list of phases has no other structure of this formula, so none was compared.", "r²SCAN puts the magnetic metals Cr, Fe and Co too low in energy beside many of their compounds, so one that has been made can seem unstable, most of all where that element is among its competing phases. In our tests, the formation energies of CoSb, Co₂P, Zr₂Co, HfCo₂, FeGe, FeSi and Cr₃Si lay about 0.1 to 0.2 eV per atom above measured ones, but those of Pt's alloys with Cr or Fe (CrPt₃, FePt, FePt₃ and Fe₃Pt) lay about as far below."], "values": {"mixing_energy_meV_per_atom": 7.2, "interaction_parameter_eV_per_shared_site": 0.115, "formation_energy_eV_per_atom": -0.449, "net_spin_moment_μB_per_atom": null, "mean_sizes_of_spin_moments_in_atomic_spheres_μB": {"Cr": 1.91, "V": 0.45}, "density_g_per_cm3": 5.18, "volume_Å3_per_atom": 7.83, "volume_above_vegards_law_percent": 0.4, "mean_nearest_neighbour_distances_Å": {"V–B": 2.31, "Cr–B": 2.3}}, "structure": {"cell": {"a": 2.965, "c": 3.086}, "sites": [[{"V": 0.25, "Cr": 0.75}, "1a", 0, 0, 0], ["B", "2d", "1/3", "2/3", 0.5]], "relaxed_in": "r²SCAN", "starting_structure": "one between the relaxed VB2 and CrB2, both begun in the structure of VB2, which is a measured one from the Crystallography Open Database"}, "ground_state": {"method": "r²SCAN", "program": "dft", "energy_above_hull_meV_per_atom": 7}, "notes_on_the_results": {"notes": ["The mixing energy takes the end members on the cell's own k-points, and would be 7.1 meV per atom with them on their usual meshes. In our tests on small cells of metals, the k-points left errors of up to 4 meV per atom in the mixing energy.", "The cell's spins were started in the antiferromagnetic order that was found for CrB2. No other start was tried, so a lower state may exist, and a real alloy's spins may be disordered. The mixing energy is taken from each end member's own lowest state, which for VB2 has no moments.", "The cell's net moment of 0.03 μB per atom doesn't count as a value, since it depends on how this one arrangement shares the atoms between the two directions of spin.", "The structure is the supercell's average, in VB2's symmetry, and the atoms lie up to 0.04 Å from its sites. A learned potential took the relaxation's first steps, and DFT finished it."]}, "run_times": {"this_property": ["r²SCAN single point, 28 runs: from 3 s (3 atoms, 8×8×8 k-mesh, spin-polarised) to 16 s (6 atoms, 1,848 k-points, spin-polarised) on 4 vCPUs, summing to 3.1 min.", "r²SCAN single point, 2 runs (spin-polarised): 7 s (6 atoms, 2,160 k-points) and 6.6 min (60 atoms, 6×6×6 k-mesh) on 16 vCPUs (AMD EPYC).", "r²SCAN relaxation, 4 runs: from 6 s (3 atoms, 1,764 k-points, 6 steps) to 13 s (3 atoms, 22×22×22 k-mesh, 5 steps) on 4 vCPUs, summing to 37 s.", "r²SCAN relaxation, 4 runs (spin-polarised): from 7 s (6 atoms, 800 k-points, 7 steps) to 5.6 min (60 atoms, 96 k-points, 5 steps) on 16 vCPUs (AMD EPYC), summing to 6.1 min.", "r²SCAN single point with band energies (3 atoms, 13×13×13 k-mesh, bands at 632 k-points): 5 s on 4 vCPUs (AMD EPYC).", "r²SCAN single point with band energies (6 atoms, 1,848 k-points, bands at 670 k-points, spin-polarised): 9 s on 16 vCPUs (AMD EPYC).", "The learned potential PET-OMat, first guess at the structure, which DFT may not use (3 atoms): 8 s on 4 vCPUs (AMD EPYC).", "The learned potential PET-OMat, relaxations of the shaken end members, with the choice of their supercell (60 atoms): 27 s on 4 vCPUs (AMD EPYC).", "icet and the learned potential PET-OMat, search for a special quasirandom structure, and its relaxation to start DFT from (60 atoms): 36 s on 4 vCPUs (AMD EPYC).", "Together these used 3.8 vCPU-hours.", "Its runs, timed or not, include those on its pure end members."]}}